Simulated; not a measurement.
{"formula": "Sr3WO6", "space_group": "Cc", "property": "Seebeck coefficient against doping and temperature", "of": {"carriers": "electrons"}, "method": {"name": "Boltzmann equation at a constant relaxation time, on HSE06's bands without spin–orbit coupling, as our own script fitted them to its levels and r²SCAN's", "program": "The DFT code and BoltzTraP2 26.3.1", "known_error": "In our only tests with gaps over 1 eV in r²SCAN, on three oxides and TiCoSb, whose gaps reach 2.2 eV, it fell short of all 14 measured coefficients, typically by a third. Those tests were with spin–orbit coupling. Our checks add no k-points between the lines that a note describes, so a value can occasionally be off by several times what they show, above all where many bands cross near an edge, as in a supercell."}, "notes": ["Each mass is that of one parabolic band with as many electrons and the same conductivity or Seebeck coefficient.", "The values without an axis are for grains of all orientations side by side. In so low a symmetry the axes are the conductivity's principal ones, which are found anew at each doping and temperature.", "While one sign of carrier conducts, the coefficient depends on how the relaxation time changes with energy, and not on its length. The second set of values has scattering in proportion to the density of states, which in doped crystals missed measurements by more, nearly always falling short, and sometimes had the wrong sign.", "The highest power factor is sought among the dopings of 10¹⁷ to 10²¹ per cm³ that give the coefficient the carriers' own sign, and leave the Fermi level within 0.5 eV of the gap.", "Doping only moves the Fermi level in the static crystal's bands, which is crude at 10²¹ per cm³. Phonon drag and polarons are left out, and whether the crystal can be so doped or so heated isn't calculated.", "The remaining notes are on the crystal's structure and ground state.", "In a wide-gap oxide of Ti, V, Nb, Ta, Mo or W, the gap in r²SCAN is typically 0 to 15% below the measured edge of absorption, by our tests."], "caution": "Some of these results are doubtful; see the notes after them.", "values": {"net_doping_per_cm3": [1e+18, 1e+19, 1e+20, 1e+21], "seebeck_coefficient_microvolt_per_K": {"300 K": [-604, -407, -218, -71], "600 K": [-689, -491, -294, -105], "900 K": [-724, -526, -328, -130]}, "seebeck_coefficient_with_scattering_by_density_of_states_microvolt_per_K": {"300 K": [-537, -340, -152, -41], "600 K": [-632, -434, -240, -69], "900 K": [-681, -483, -286, -95]}, "seebeck_coefficient_by_axis_microvolt_per_K": {"best conducting": {"300 K": [-616, -418, -230, -68], "600 K": [-690, -492, -295, -98], "900 K": [-720, -521, -322, -120]}, "second": {"300 K": [-557, -359, -164, -131], "600 K": [-725, -527, -334, -160], "900 K": [-768, -569, -372, -176]}, "third": {"300 K": [-590, -393, -208, 1], "600 K": [-632, -434, -237, -66], "900 K": [-690, -492, -296, -120]}}, "conductivity_over_relaxation_time_1e18_per_ohm_m_s": {"300 K": [0.014, 0.14, 1.4, 10], "600 K": [0.01, 0.1, 1.0, 8.0], "900 K": [0.0077, 0.076, 0.75, 6.0]}, "conductivity_over_relaxation_time_by_axis_1e18_per_ohm_m_s": {"best conducting": {"300 K": [0.032, 0.32, 3.1, 25], "600 K": [0.025, 0.25, 2.4, 19], "900 K": [0.018, 0.18, 1.7, 14]}, "second": {"300 K": [0.0066, 0.065, 0.57, 3.2], "600 K": [0.0037, 0.037, 0.36, 3.5], "900 K": [0.0033, 0.033, 0.33, 3.1]}, "third": {"300 K": [0.0046, 0.046, 0.42, 1.6], "600 K": [0.0031, 0.03, 0.28, 1.4], "900 K": [0.0018, 0.018, 0.17, 1.1]}}, "fermi_level_above_the_conduction_band_bottom_eV": {"300 K": [-0.12, -0.06, 0.01, 0.12], "600 K": [-0.3, -0.18, -0.06, 0.1], "900 K": [-0.51, -0.33, -0.15, 0.06]}, "conductivity_mass_in_electron_masses": {"300 K": [2.0, 2.0, 2.1, 2.8], "600 K": [2.7, 2.7, 2.8, 3.5], "900 K": [3.7, 3.7, 3.8, 4.7]}, "seebeck_mass_in_electron_masses": {"300 K": [2.4, 2.4, 2.4, 2.4], "600 K": [2.3, 2.3, 2.3, 1.9], "900 K": [2.0, 2.0, 2.0, 1.7]}, "highest_power_factor_over_relaxation_time_1e10_W_per_m_K2_s": {"300 K": 7.5, "600 K": 12, "900 K": 12}, "doping_at_that_power_factor_per_cm3": {"300 K": 3e+20, "600 K": 4e+20, "900 K": 5e+20}, "seebeck_coefficient_at_that_power_factor_microvolt_per_K": {"300 K": -146, "600 K": -183, "900 K": -193}, "gap_of_these_bands_eV": 4.57}, "structure": {"cell": {"a": 10.074, "b": 17.693, "c": 10.182, "beta": 108.66}, "sites": [["Sr", "4a", 0, 0.0674, 0], ["Sr", "4a", 0.0606, 0.259, 0.8729], ["Sr", "4a", 0.0664, 0.1046, 0.3821], ["Sr", "4a", 0.1001, 0.4251, 0.4006], ["Sr", "4a", 0.3269, 0.4051, 0.124], ["Sr", "4a", 0.335, 0.2645, 0.6063], ["Sr", "4a", 0.3382, 0.0918, 0.1838], ["Sr", "4a", 0.4192, 0.223, 0.9697], ["Sr", "4a", 0.4344, 0.0756, 0.5438], ["W", "4a", 0.2027, 0.0846, 0.7504], ["W", "4a", 0.2052, 0.4179, 0.7557], ["W", "4a", 0.2107, 0.2542, 0.2606], ["O", "4a", 0.0429, 0.382, 0.6104], ["O", "4a", 0.049, 0.0235, 0.7591], ["O", "4a", 0.0768, 0.156, 0.6282], ["O", "4a", 0.0905, 0.4148, 0.8762], ["O", "4a", 0.0923, 0.1701, 0.1723], ["O", "4a", 0.1028, 0.3165, 0.1215], ["O", "4a", 0.1184, 0.2708, 0.393], ["O", "4a", 0.1503, 0.4805, 0.1982], ["O", "4a", 0.2006, 0.137, 0.9156], ["O", "4a", 0.2052, 0.0276, 0.5826], ["O", "4a", 0.2728, 0.316, 0.8165], ["O", "4a", 0.3098, 0.4119, 0.6287], ["O", "4a", 0.3197, 0.1755, 0.3923], ["O", "4a", 0.3421, 0.333, 0.3598], ["O", "4a", 0.3403, 0.0122, 0.8515], ["O", "4a", 0.3435, 0.2375, 0.1661], ["O", "4a", 0.3542, 0.4579, 0.9083], ["O", "4a", 0.3646, 0.1434, 0.7425]], "relaxed_in": "r²SCAN", "starting_structure": "a calculated one from the Materials Project"}, "ground_state": {"method": "r²SCAN", "program": "dft", "energy_above_hull_meV_per_atom": 0, "magnetic_order": "none"}, "notes_on_the_results": {"notes": ["The bands are r²SCAN's, corrected by a fit to HSE06's own levels at 33 k-points. Near the edges the fit misses a point that is left out of it by about 2 meV, on average.", "The bands have a gap of 4.57 eV, against a gap of 3.53 eV in r²SCAN.", "Within 0.3 eV of their bottom, the conduction bands have minima at the zone-boundary point k = (0, 1, 0) (one valley), at the zone-boundary point k = (0.5, 0.5, −0.5) (one valley, 0.12 eV higher), at a point near k = (0.25, 0, −0.15) (2 valleys, 0.27 eV higher) and at the zone-boundary point k = (0, 1, 0.5) (one valley, 0.29 eV higher). Here k is in the reciprocal axes of the conventional cell. Valleys with a barrier of under 15 meV between them count as one. Where two bands cross, the interpolation can make the crossing look like a valley.", "These bands leave out spin–orbit coupling, which in so large a cell could need more than the 108 GiB of memory that we gave a run. It would change the coefficient wherever it splits or moves a band's edge. In the DFT code's r²SCAN, the bands have a gap of 3.48 eV with it, and a gap of 3.53 eV without.", "The sums count the calculated bands' states within 1.2 eV of the band edges, with BoltzTraP2's limit on the Fermi function's argument (fd._FD_XMAX) set to 60. For the second set, our script finds the mean squared velocity at each energy in bins of 0.005 meV, on up to eight randomly shifted k-meshes.", "BoltzTraP2 interpolated the bands from 285 k-points that symmetry leaves distinct, and misses further points near the edges by about 1 meV. The crystal's lattice planes lie up to 9.6 Å apart, so each k-point near a band edge was put on a line of 16 across the zone, at right angles to those planes. As a check, the sums were repeated with lines of half as many, and with a Fourier series that is smoother from one line to the next, each time with other random shifts. That changes the given tables of Seebeck coefficients and conductivities by 2% or less, with a coefficient's size taken as at least 86 μV/K and at most 500."]}, "run_times": {"this_property": ["r²SCAN single point with band energies, 4 runs (60 atoms, 18 k-points): from 19 s (bands at 3 k-points) to 79 s (bands at 48 k-points) on 16 vCPUs (AMD EPYC), summing to 3.6 min.", "Gaussian-process model of a hybrid's correction to the bands, 3 runs: 1 to 2 s each on 4 vCPUs (AMD EPYC), summing to 4 s.", "HSE06 single point with band energies, 5 runs (60 atoms, 5 k-points, bands at 6 k-points, light settings): 52 to 57 s each on 32 vCPUs (AMD EPYC), summing to 4.5 min.", "r²SCAN single point with band energies, 4 runs (60 atoms, 18 k-points): from 2.2 min to 6.0 min (both of those: bands at 52 k-points) on 16 vCPUs (Intel Xeon), summing to 17 min.", "BoltzTraP2, band interpolation and Boltzmann transport, 3 runs (60 atoms, 59 bands): from 33 s (145 irreducible k-points) to 36 s (285 irreducible k-points) on 4 vCPUs (AMD EPYC), summing to 1.7 min.", "BoltzTraP2, band interpolation and search for valleys (60 atoms, 59 bands, 85 irreducible k-points): 3 s on 4 vCPUs (AMD EPYC).", "Together these used 8.1 vCPU-hours."]}}